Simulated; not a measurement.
{"formula": "C12H8O14Sr2", "space_group": "P-1", "property": "spin–orbit splittings at the band edges", "method": {"name": "r²SCAN with spin–orbit coupling", "program": "dft", "known_error": "In our tests on 11 semiconductors with no atom heavier than tellurium, r²SCAN's split-off energies were typically 5% under the measured ones (in Carrier and Wei, arXiv:cond-mat/0403409), while its gaps are usually too narrow, and its spin splittings have had only one test against measurement (Sakano et al., arXiv:1205.3005)."}, "notes": ["The bands, and so the gap, were made self-consistent with spin–orbit coupling, with no atom moved.", "The crystal has an inversion, which with time reversal keeps every level twofold, so no band's spins are split.", "Coordinates of k are in the reciprocal axes of the conventional cell.", "The remaining notes are on the crystal's structure and ground state.", "The gap in r²SCAN+rVV10 is typically 20 to 30% too narrow, by our tests."], "structure": {"cell": {"a": 7.002, "b": 7.718, "c": 7.965, "alpha": 99.12, "beta": 107.92, "gamma": 103.03}, "sites": [["Sr", "2i", 0.1628, 0.3507, 0.3682], ["H", "2i", 0.1208, 0.9075, 0.3912], ["H", "2i", 0.158, 0.6646, 0.1381], ["H", "2i", 0.385, 0.6879, 0.2752], ["H", "2i", 0.4414, 0.2899, 0.9362], ["C", "2i", 0.027, 0.9333, 0.0616], ["C", "2i", 0.291, 0.0291, 0.6392], ["C", "2i", 0.3515, 0.6638, 0.7122], ["C", "2i", 0.3948, 0.0065, 0.8232], ["C", "2i", 0.4246, 0.8401, 0.857], ["C", "2i", 0.4693, 0.1636, 0.9659], ["O", "2i", 0.0195, 0.7768, 0.9857], ["O", "2i", 0.0745, -0.0023, 0.2303], ["O", "2i", 0.1715, 0.5582, 0.6776], ["O", "2i", 0.1631, 0.8791, 0.5174], ["O", "2i", 0.2401, 0.6125, 0.2293], ["O", "2i", 0.3261, 0.1811, 0.6063], ["O", "2i", 0.4767, 0.629, 0.638]], "relaxed_in": "r²SCAN+rVV10", "starting_structure": "a measured one from the Crystallography Open Database"}, "values": {"r²SCAN_gap_without_the_coupling_eV": 2.9, "r²SCAN_gap_with_the_coupling_eV": 2.9, "valence_top_at": "zone-boundary point k = (0, 0, 0.5)", "conduction_bottom_at": "zone-boundary point k = (0.5, 0, 0)", "valence_spin_splitting_meV": 0, "valence_spin_splitting_coefficient_α_eV_Å": 0, "conduction_spin_splitting_meV": 0, "conduction_spin_splitting_coefficient_α_eV_Å": 0}, "ground_state": {"method": "r²SCAN+rVV10", "program": "dft", "energy_above_hull_meV_per_atom": 104, "magnetic_order": "none"}, "notes_on_the_results": {"notes": ["Without the coupling, neither edge is a threefold level that lies clear of the other bands, so no split-off energy is given."]}, "run_times": {"this_property": ["r²SCAN single point, 2 runs (36 atoms): 9 s (36 k-points) and 15 s (96 k-points) on 16 vCPUs (AMD EPYC).", "r²SCAN single point with band energies, 2 runs (36 atoms, 36 k-points): 11 s (bands at 14 k-points) and 24 s (bands at 115 k-points) on 16 vCPUs (AMD EPYC).", "r²SCAN+SOC single point with band energies (36 atoms, 36 k-points, with a search for the band edges over many further k-points): 30 s on 16 vCPUs (AMD EPYC).", "Together these used 24 vCPU-minutes."]}}